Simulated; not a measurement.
{"material": "amorphous SiO₂/largely crystalline HfO₂ with an oxide layer of 75% Sm and 25% Ti", "family": "dipole layers between amorphous silica and largely crystalline hafnia", "design": {"dopant": "Ti", "codopant": "Sm", "share": 75}, "added_cations_1e14_per_cm2": {"Sm": 5.44, "Ti": 1.81}, "method": "Learned potentials made this structure. NEP89 quenched the two films, and PET-MAD relaxed them, and then, with every mass set to 25 u, melted the middle of the stack at 5000 K, held it at 3200 K for 4.5 ps, cooled it to 1400 K in 9 ps and then to 100 K, and relaxed it. r²SCAN in our DFT code at 500 eV (PAW, Γ point, dipole correction) then relaxed it for up to 12 steps, towards 0.12 eV/Å. Atoms tagged 0 stayed where the potentials put them, and those tagged 2 moved as one body. The undoped stacks' and crystalline oxides' values were calculated beforehand in our DFT code, with the same PAW files. A threshold shift is the vacuum step of a blank, which is the same stack with a layer of HfO₂, less this stack's. The learned potential is poor for open 4f shells, so it melted Y in place of Sm, and only the DFT relaxation tells the two apart. There Sm is trivalent, with its 4f electrons held in the core, so their levels are left out of the gap.", "check_against_measurements": "This method missed its check: for six elements, differences between mean shifts were 0.32 V off, where 0.25 was allowed and predicting no change gives 0.44. That supports a large change's direction, and not its size. The other quantities are unchecked. No measured shift was compared for Sm. Measured with Ti alone, in other stacks: about +0.25 V for 1 nm of its oxide (Maeng et al., Applied Physics Letters 96, 082905, 2010).", "limits": "There is no silicon channel, gate metal or fixed charge, and the layer was put at the interface by hand. The potentials have no explicit long-range electrostatics. PET-MAD's energies favour large dipoles more than r²SCAN's do, so it probably exaggerates differences between layers. The slab's free faces can set its gap. The melt's height is fixed by an assumed volume for each oxide, which the added thickness mostly repeats.", "note": "This is one small glass. Its step scatters from glass to glass by 0.6 to 1.2 V, depending on the layer, so only the mean of many is a prediction. A state's shares are as our DFT code divides it among the atoms, and another division would give other shares.", "caution": "Some of these results are doubtful; see the notes after them.", "zero_of_the_shifts": "The blank only adds HfO₂ to HfO₂, which should shift nothing, yet its vacuum step lies 0.26 ± 0.05 V from that of the stack with no layer, for an unknown cause. So the zero of these shifts is unsure by about that much, and those from the blank were mostly more negative than the measured ones.", "threshold_shift_of_all_cells_V": {"mean": -0.375, "standard_error": 0.073, "cells": 128, "mean_from_the_stack_with_no_layer": -0.11}, "r2SCAN": {"vacuum_step_hafnia_less_silica_eV": -2.157, "slab_gap_eV": 3.076, "highest_filled_state_shares": {"O": 0.93, "Si": 0.01, "Hf": 0.0, "Sm": 0.06, "Ti": 0.0}, "lowest_empty_state_shares": {"O": 0.22, "Si": 0.0, "Hf": 0.06, "Sm": 0.01, "Ti": 0.71}, "threshold_shift_V": 0.213, "largest_force_left_eV_per_angstrom": 0.103, "dopants": {"Sm": {"effective_coordination_number": 4.91, "oxygen_bond_angstrom": 2.283, "share_of_its_oxygens_on_Si": 0.46, "share_of_its_oxygens_on_Hf": 0.62}, "Ti": {"effective_coordination_number": 4.64, "oxygen_bond_angstrom": 1.872, "share_of_its_oxygens_on_Si": 0.2, "share_of_its_oxygens_on_Hf": 0.7}}, "Si_O_Si_bridges": 41, "oxygens_on_one_Si": 14, "O_O_bonds": 0}, "structure_from_the_learned_potentials": {"cell_angstrom": [10.5, 10.5, 30.0], "elements": "O O O O O Si Si O Si Si Si Si O O O O O O Si O O O Si O Si Si O Si Si O O O O O O Si O O O O Si O O O O Si Si Si O O O Si Si Si O O O O O O O Si O O O Si O O Si Si O O Hf Hf O Hf Hf O Hf O O O O O Hf O O O O Hf O O Hf Hf Hf Hf Hf O Hf O O Hf Hf O O O O O O O O Hf O O Hf O Hf O O O O O Hf O O Hf O O O O O Hf O O O O Hf O Hf O O O Hf O O O Sm O O O O Ti O Sm O Sm O Sm O O O Sm O Ti Sm", "tags": "111000101010110100111100010011000101110011101011010100111101110001110000212121122211121111122121111122212111222222222221211111122122211121121222111111111111111111111", "positions_angstrom": [[7.322, 0.773, 10.122], [1.186, 7.876, 10.042], [7.613, 9.232, 14.47], [3.056, 2.138, 5.622], [9.836, 2.84, 7.914], [6.588, 8.017, 8.871], [7.883, 6.669, 11.109], [6.633, 6.939, 7.667], [2.733, 8.224, 9.662], [5.746, 5.693, 7.179], [3.412, 4.652, 13.261], [9.728, 3.36, 6.36], [9.199, 9.715, 10.883], [5.437, 1.18, 12.081], [7.892, 8.933, 8.716], [7.293, 4.527, 14.071], [4.562, 0.267, 6.789], [6.863, 2.815, 7.854], [3.73, 7.53, 12.486], [0.594, 0.507, 12.735], [3.865, 3.302, 12.531], [6.604, 7.246, 10.294], [1.737, 2.535, 6.455], [1.404, 1.349, 7.531], [3.181, 6.99, 7.034], [0.306, 6.514, 10.165], [0.522, 5.616, 8.863], [4.098, 9.515, 7.655], [7.27, 1.302, 16.999], [3.527, 1.107, 14.002], [2.936, 9.624, 8.807], [5.341, 8.984, 8.544], [10.031, 4.957, 6.485], [0.754, 9.116, 15.241], [1.696, 6.51, 6.633], [1.22, 1.411, 11.517], [3.547, 8.262, 11.061], [0.052, 7.574, 13.292], [3.284, 7.019, 8.669], [5.412, 4.876, 8.54], [3.933, 1.652, 12.56], [0.59, 1.37, 10.02], [3.596, 5.929, 12.258], [1.871, 3.975, 7.224], [1.004, 2.985, 11.83], [6.883, 3.196, 6.26], [0.616, 4.378, 12.451], [8.029, 4.091, 12.708], [3.531, 8.483, 6.533], [1.51, 6.805, 15.615], [0.426, 2.668, 5.499], [1.214, 7.803, 14.329], [5.512, 3.273, 8.654], [0.095, 1.511, 8.487], [9.24, 6.859, 10.281], [5.152, 7.914, 13.161], [0.744, 5.583, 11.407], [9.634, 4.263, 13.117], [6.562, 4.777, 6.13], [2.828, 1.154, 11.45], [7.648, 2.632, 12.07], [8.488, 10.218, 9.546], [9.449, 0.382, 8.389], [4.343, 6.039, 6.454], [8.344, 2.953, 5.652], [6.567, 1.828, 11.105], [5.705, 2.853, 10.181], [7.986, 7.51, 12.499], [0.892, 5.282, 7.325], [4.426, 1.811, 6.412], [4.299, 2.592, 7.836], [5.72, 2.302, 5.564], [7.43, 1.823, 24.07], [0.453, 2.823, 20.362], [2.178, 0.68, 24.49], [0.376, 8.045, 20.393], [3.93, 1.83, 24.07], [5.659, 5.257, 17.245], [7.471, 2.883, 20.408], [2.174, 5.934, 24.498], [0.427, 3.083, 22.491], [9.178, 8.373, 24.439], [7.507, 6.82, 18.618], [0.326, 4.233, 18.859], [3.944, 2.963, 20.368], [5.682, 0.68, 24.493], [2.17, 6.952, 20.5], [7.317, 9.44, 18.877], [2.241, 10.157, 17.09], [9.136, 5.487, 19.004], [2.262, 1.772, 20.662], [0.425, 5.609, 22.683], [3.925, 7.084, 24.068], [2.288, 0.37, 19.101], [9.178, 9.741, 22.961], [5.592, 0.294, 19.198], [7.421, 8.066, 20.331], [2.949, 7.298, 17.986], [7.226, 4.694, 16.059], [9.188, 9.39, 20.799], [9.175, 5.932, 24.501], [0.427, 1.826, 24.071], [5.679, 9.744, 22.965], [4.016, 9.536, 18.983], [5.677, 5.936, 24.497], [2.142, 9.518, 20.78], [4.037, 4.708, 19.156], [2.115, 4.247, 20.773], [7.43, 0.358, 22.673], [5.677, 3.122, 24.445], [9.178, 3.118, 24.453], [2.177, 9.747, 22.961], [2.174, 8.375, 24.434], [0.426, 8.335, 22.481], [7.428, 7.08, 24.07], [0.426, 0.362, 22.675], [9.177, 4.49, 22.978], [7.437, 3.081, 22.492], [5.674, 8.376, 24.44], [5.506, 6.945, 20.152], [3.928, 8.336, 22.482], [9.188, 6.896, 20.521], [2.028, 5.441, 19.027], [0.488, 9.293, 18.766], [9.136, 4.281, 20.798], [1.407, 8.341, 17.194], [9.025, 5.078, 16.778], [7.432, 8.33, 22.483], [3.926, 5.608, 22.685], [6.008, 0.226, 17.0], [3.931, 0.362, 22.677], [5.677, 4.496, 22.975], [2.179, 3.121, 24.445], [5.798, 4.27, 20.821], [7.416, 4.27, 18.884], [5.704, 9.436, 20.86], [0.426, 7.082, 24.067], [5.702, 1.743, 20.628], [3.838, 8.152, 20.385], [9.176, 0.675, 24.491], [9.168, 1.769, 20.579], [7.429, 5.608, 22.684], [2.174, 4.494, 22.974], [3.929, 3.083, 22.488], [0.724, 2.413, 15.588], [7.326, 1.606, 18.65], [9.281, 0.281, 19.017], [0.364, 6.784, 18.519], [1.736, 4.655, 13.646], [2.3, 4.72, 17.141], [2.656, 8.041, 13.609], [5.844, 5.37, 19.147], [7.178, 2.685, 16.223], [9.484, 9.416, 12.9], [8.546, 0.285, 16.797], [3.791, 5.975, 16.345], [7.667, 5.125, 11.504], [1.74, 0.706, 15.071], [3.958, 1.597, 18.794], [0.602, 1.468, 18.81], [6.772, 6.939, 15.521], [0.565, 4.392, 15.916], [4.202, 4.929, 14.602], [6.796, 7.754, 13.884], [7.3, 8.865, 16.73]]}, "structure_after_r2SCAN": {"cell_angstrom": [10.5, 10.5, 30.0], "elements": "O O O O O Si Si O Si Si Si Si O O O O O O Si O O O Si O Si Si O Si Si O O O O O O Si O O O O Si O O O O Si Si Si O O O Si Si Si O O O O O O O Si O O O Si O O Si Si O O Hf Hf O Hf Hf O Hf O O O O O Hf O O O O Hf O O Hf Hf Hf Hf Hf O Hf O O Hf Hf O O O O O O O O Hf O O Hf O Hf O O O O O Hf O O Hf O O O O O Hf O O O O Hf O Hf O O O Hf O O O Sm O O O O Ti O Sm O Sm O Sm O O O Sm O Ti Sm", "tags": "111000101010110100111100010011000101110011101011010100111101110001110000212121122211121111122121111122212111222222222221211111122122211121121222111111111111111111111", "positions_angstrom": [[7.381, 0.797, 10.151], [1.209, 7.876, 10.061], [7.578, 9.229, 14.404], [3.056, 2.138, 5.622], [9.836, 2.84, 7.914], [6.588, 8.017, 8.871], [7.909, 6.666, 11.066], [6.633, 6.939, 7.667], [2.74, 8.231, 9.646], [5.746, 5.693, 7.179], [3.445, 4.705, 13.171], [9.728, 3.36, 6.36], [9.237, 9.695, 10.849], [5.472, 1.21, 12.053], [7.892, 8.933, 8.716], [7.344, 4.764, 13.994], [4.562, 0.267, 6.789], [6.863, 2.815, 7.854], [3.726, 7.622, 12.44], [0.663, 0.57, 12.702], [3.905, 3.412, 12.346], [6.608, 7.252, 10.297], [1.737, 2.535, 6.455], [1.404, 1.349, 7.531], [3.181, 6.99, 7.034], [0.309, 6.529, 10.15], [0.522, 5.616, 8.863], [4.098, 9.515, 7.655], [7.337, 1.519, 16.886], [3.616, 1.336, 13.953], [2.936, 9.624, 8.807], [5.341, 8.984, 8.544], [10.031, 4.957, 6.485], [0.792, 9.216, 15.236], [1.696, 6.51, 6.633], [1.277, 1.464, 11.476], [3.59, 8.342, 11.017], [0.069, 7.567, 13.376], [3.284, 7.019, 8.669], [5.412, 4.876, 8.54], [3.986, 1.766, 12.472], [0.593, 1.393, 10.015], [3.571, 6.031, 12.223], [1.871, 3.975, 7.224], [1.054, 3.029, 11.804], [6.883, 3.196, 6.26], [0.638, 4.404, 12.443], [8.067, 4.153, 12.68], [3.531, 8.483, 6.533], [1.694, 6.964, 15.606], [0.426, 2.668, 5.499], [1.272, 7.904, 14.33], [5.512, 3.273, 8.654], [0.095, 1.511, 8.487], [9.25, 6.908, 10.231], [5.147, 7.975, 13.138], [0.716, 5.616, 11.408], [9.662, 4.258, 13.102], [6.562, 4.777, 6.13], [2.88, 1.205, 11.394], [7.652, 2.669, 12.122], [8.499, 10.214, 9.537], [9.449, 0.382, 8.389], [4.343, 6.039, 6.454], [8.344, 2.953, 5.652], [6.614, 1.864, 11.105], [5.748, 2.875, 10.18], [8.005, 7.457, 12.487], [0.892, 5.282, 7.325], [4.426, 1.811, 6.412], [4.299, 2.592, 7.836], [5.72, 2.302, 5.564], [7.597, 2.142, 23.996], [0.619, 3.147, 20.274], [2.344, 0.999, 24.416], [0.528, 8.345, 20.341], [4.096, 2.149, 23.996], [5.778, 5.368, 17.256], [7.639, 3.177, 20.332], [2.341, 6.253, 24.424], [0.593, 3.402, 22.417], [9.344, 8.692, 24.365], [7.637, 7.148, 18.512], [0.471, 4.539, 18.708], [4.096, 3.253, 20.312], [5.848, 0.999, 24.419], [2.317, 7.266, 20.428], [7.437, 9.748, 18.849], [2.387, 10.376, 17.028], [9.284, 5.791, 18.914], [2.422, 2.076, 20.607], [0.591, 5.928, 22.609], [4.091, 7.403, 23.993], [2.46, 0.663, 19.027], [9.344, 10.06, 22.887], [5.744, 0.602, 19.148], [7.568, 8.38, 20.276], [3.146, 7.553, 17.948], [7.31, 4.885, 16.001], [9.354, 9.694, 20.727], [9.341, 6.251, 24.426], [0.593, 2.145, 23.996], [5.845, 10.064, 22.89], [4.181, 9.826, 18.906], [5.843, 6.255, 24.423], [2.32, 9.835, 20.722], [4.195, 5.021, 19.201], [2.237, 4.556, 20.69], [7.596, 0.677, 22.598], [5.843, 3.441, 24.37], [9.344, 3.437, 24.379], [2.343, 10.066, 22.887], [2.34, 8.694, 24.359], [0.593, 8.654, 22.406], [7.594, 7.4, 23.996], [0.593, 0.681, 22.601], [9.343, 4.81, 22.904], [7.603, 3.4, 22.417], [5.84, 8.695, 24.365], [5.667, 7.268, 20.079], [4.094, 8.655, 22.407], [9.332, 7.204, 20.418], [2.218, 5.737, 18.932], [0.71, 9.574, 18.723], [9.334, 4.595, 20.716], [1.579, 8.558, 17.156], [9.075, 5.39, 16.71], [7.598, 8.649, 22.409], [4.093, 5.927, 22.61], [6.06, 0.479, 16.964], [4.097, 0.681, 22.603], [5.844, 4.815, 22.901], [2.345, 3.44, 24.371], [5.993, 4.584, 20.767], [7.592, 4.569, 18.837], [5.851, 9.753, 20.802], [0.592, 7.402, 23.993], [5.875, 2.06, 20.57], [3.988, 8.451, 20.314], [9.342, 0.994, 24.417], [9.335, 2.088, 20.471], [7.596, 5.927, 22.609], [2.341, 4.813, 22.9], [4.095, 3.402, 22.414], [0.674, 2.569, 15.575], [7.443, 1.906, 18.525], [9.458, 0.577, 18.85], [0.521, 7.084, 18.42], [1.79, 4.69, 13.602], [2.577, 4.952, 17.128], [2.667, 8.204, 13.541], [5.995, 5.648, 19.112], [7.265, 2.893, 16.092], [9.494, 9.478, 12.922], [8.584, 0.485, 16.635], [4.04, 6.275, 16.146], [7.746, 5.103, 11.402], [1.766, 0.877, 14.97], [4.117, 1.901, 18.746], [0.825, 1.815, 18.712], [6.593, 7.015, 15.508], [0.685, 4.586, 15.998], [4.268, 4.925, 14.503], [6.784, 7.741, 13.826], [7.29, 8.99, 16.711]]}, "notes_on_the_results": {"known_limit": "Where our DFT code holds a lanthanide's 4f shell in the core, it uses pslibrary's PAW files with an added f projector. That projector was set by agreement with VASP, so a repeat in VASP isn't wholly independent. "}, "run_times": ["melt and quench of 2 cells with the learned potential PET-MAD, 64 runs (165 atoms): 2,816 to 5,030 s each on 4 vCPUs (AMD EPYC, Intel Xeon).", "r²SCAN relaxation in our DFT code, 128 runs (165 atoms): 167 to 1,316 s each on 16 vCPUs (AMD EPYC, Intel Xeon).", "HSE06 single point in our DFT code, 4 runs (165 atoms): 504 to 948 s each on 16 vCPUs (AMD EPYC, Intel Xeon)."]}